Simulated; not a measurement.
{"formula": "K3NaMo2O8", "space_group": "P-3m1", "property": "effective masses", "method": {"name": "r²SCAN without spin–orbit coupling or phonons, as the bare bands' conductivity masses, averaged over each edge's carriers at 300 K", "program": "The DFT code and BoltzTraP2 26.3.1"}, "notes": ["A carrier's mass is the harmonic mean over directions.", "The distance to the next band is the least at one k-point, among the states within 0.1 eV of the edge.", "The remaining notes are on the crystal's structure and ground state.", "In a wide-gap oxide of Ti, V, Nb, Ta, Mo or W, the gap in r²SCAN is typically 0 to 15% below the measured edge of absorption, by our tests."], "caution": "Some of these results are doubtful; see the notes after them.", "values": {"electron_mass_mₑ": 6.8, "electron_masses_by_direction_mₑ": {"in the ab plane": 5.1, "along c": 20}, "electron_density_of_states_mass_mₑ": 16, "effective_density_of_conduction_states_at_300_K_per_cm3": 1.6e+21, "conduction_bottom_at": "M", "distance_to_the_next_conduction_band_eV": 0.0, "hole_mass_mₑ": 5.7, "hole_masses_by_direction_mₑ": {"in the ab plane": 4.3, "along c": 16}, "hole_density_of_states_mass_mₑ": 15, "effective_density_of_valence_states_at_300_K_per_cm3": 1.4e+21, "valence_top_at": "Γ", "distance_to_the_next_valence_band_eV": 0.0}, "structure": {"cell": {"a": 5.995, "c": 7.618}, "sites": [["K", "1a", 0, 0, 0], ["K", "2d", "1/3", "2/3", 0.3484], ["Na", "1b", 0, 0, 0.5], ["Mo", "2d", "1/3", "2/3", 0.7863], ["O", "2d", "1/3", "2/3", 0.0168], ["O", "6i", 0.1748, 0.8252, 0.7001]], "relaxed_in": "r²SCAN", "starting_structure": "a calculated one from the Materials Cloud three-dimensional crystals database, as copied in the data set Massive Atomic Diversity"}, "ground_state": {"method": "r²SCAN", "program": "dft", "energy_above_hull_meV_per_atom": 5, "magnetic_order": "none"}, "notes_on_the_results": {"notes": ["The valence band comes within 0.02 eV of its top at M too."], "on_the_method": {"known_error": "We have no test on bands as narrow as its electrons' and holes', whose masses depend strongly on the functional, and whose real carriers often hop as small polarons."}}, "run_times": {"this_property": ["r²SCAN single point with band energies, 2 runs (14 atoms, 36 k-points): 9 s (bands at 2 k-points) and 13 s (bands at 38 k-points) on 4 vCPUs (AMD EPYC).", "r²SCAN single point with band energies, 4 runs (14 atoms, 36 k-points): from 11 s (bands at 265 k-points) to 20 s (bands at 320 k-points) on 16 vCPUs (AMD EPYC), summing to 60 s.", "BoltzTraP2, band interpolation and Boltzmann transport (14 atoms, 11 bands, 495 irreducible k-points): 6 s on 4 vCPUs (Intel Xeon).", "Together these used 18 vCPU-minutes."]}}